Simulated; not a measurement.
{"formula": "HfCrGe", "space_group": "I4/mmm", "property": "orbital make-up of the electronic states", "method": {"name": "r²SCAN, with Löwdin's projections of the states", "program": "our DFT code", "known_error": "In our tests on 61 crystals, our DFT code and VASP agreed within 0.05 eV on a centre and 1 point on a share nine times in ten, but another choice of orbitals often changes a share by 10 to 60% of itself, and typically moves a centre by 0.1 eV, or by 0.3 for an early metal's d and 0.7 for a metal's p."}, "notes": ["Our DFT code projects the states on free atoms' orbitals, made orthogonal by Löwdin's method, and our own script averages over energy, so counts and shares are approximate.", "A shell's centre is the mean energy of the middle 80% of its filled states, over all its element's atoms, and its marks are the means around their 10% and 90% points. Its count includes its share of the bonds, so a formally empty shell has one too.", "Energies are from the Fermi level, and states are counted down to −17 eV. A shell may have gaps between its marks, so its centre is a mean and needn't be a level. Weight in a distant band can pull a mark far out, and the centre too.", "Densities of states are of both spins, and are converged to about 5%, except beside narrow peaks and in dips. Those at the Fermi level are averaged over about 0.1 eV, so beside a steep edge they take in its tail.", "The rest of the states lies in shells that aren't named, such as most elements' outer s, or in no orbital, as between the atoms. Most metals' empty p shells aren't projected on, so their neighbours' counts and shares take in part of that weight.", "These states are calculated without spin–orbit coupling, which would split Hf 5d.", "The remaining notes are on the crystal's structure and ground state.", "r²SCAN can give a metal moments that are too large, or that the real one lacks, and can choose the wrong order.", "r²SCAN's large moments on Cr made several metals' volumes over 5% too large in our tests."], "structure": {"cell": {"a": 3.763, "c": 14.236}, "sites": [["Hf", "4e", 0, 0, 0.1776], ["Cr", "4c", 0, 0.5, 0], ["Ge", "4e", 0, 0, 0.3718]], "relaxed_in": "r²SCAN", "starting_structure": "a calculated one from the Alexandria database"}, "values": {"filled_shells": {"Hf 5d": {"electrons_per_atom": 3.1, "centre_eV": -2.37, "lower_mark_eV": -6.8, "upper_mark_eV": -0.6}, "Cr 3d": {"electrons_per_atom": 5.0, "centre_eV": -2.34, "lower_mark_eV": -4.2, "upper_mark_eV": -0.9}, "Ge 4s": {"electrons_per_atom": 1.3, "centre_eV": -9.58, "lower_mark_eV": -10.7, "upper_mark_eV": -6.3}, "Ge 4p": {"electrons_per_atom": 3.2, "centre_eV": -3.48, "lower_mark_eV": -5.5, "upper_mark_eV": -1.4}}, "states_at_the_fermi_level_per_eV_per_atom": 0.39, "mean_states_per_eV_per_atom_in_ranges_from_the_fermi_level": {"−1.5 to 0 eV": 0.58, "−0.3 to 0 eV": 0.36, "0 to 0.3 eV": 0.49, "0 to 1.5 eV": 0.61}, "shares_at_the_fermi_level_percent": {"Cr 3d": 39, "Hf 5d": 39, "Ge 4p": 9, "Ge 4s": 2, "the rest": 11}, "states_at_the_fermi_level_per_eV_per_atom_of_its_element": {"Hf 5d": 0.45, "Cr 3d": 0.46, "Ge 4s": 0.02, "Ge 4p": 0.11}}, "ground_state": {"method": "r²SCAN", "program": "our DFT code", "energy_above_hull_meV_per_atom": 0, "magnetic_order": "antiferromagnetic"}, "notes_on_the_results": {"notes": ["Within 1.5 eV of the Fermi level the density of states, per eV and atom and averaged over about 0.1 eV, is highest (1.11) at the upper end of that range. Within 1.5 eV of the Fermi level it is lowest (0.36) at −0.15 eV."]}, "run_times": {"this_property": ["Our DFT code, r²SCAN single point with density of states (6 atoms, 10×10×10 k-mesh, 18×18×18 k-mesh for the density of states, spin-polarised): 2.9 min on 16 vCPUs (Intel Xeon)."]}}